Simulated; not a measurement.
{"formula": "Na4Y3NpSe8", "space_group": "R-3m", "property": "refractive index and optical absorption", "method": {"name": "r²SCAN+rVV10 by independent particles, moved to HSE06's gap, without excitons, local fields, phonons or spin–orbit coupling", "program": "dft", "known_error": "We have no test on magnets, and in our tests on 54 other crystals with direct gaps over 1.2 eV, it missed the refractive index measured below the gap by 3% on average."}, "notes": ["In a magnet one shift for all transitions is crude, and those within an ion's own shell, which colour many such crystals, are missing. With Np, spin–orbit coupling could lower the edge by anything from almost nothing to about 1.2 eV, and no value from this spectrum is corrected for that. If p, d or f levels of Np form a band edge, spin–orbit coupling mixes them, which can brighten a weak or forbidden transition, though not one that parity forbids, and can shrink the spread between polarisations. r²SCAN+rVV10 misplaces the f levels of Np, so the transitions from or to them are unreliable.", "Spin–orbit coupling, which is left out, splits a partly filled f shell, and may change the gap and this spectrum markedly.", "The onsets share the error of HSE06's gap. We have no test on such magnets, and in our tests on four magnetic dioxides of actinides HSE06 missed the measured gap by 0.3 eV on average.", "The remaining notes are on the crystal's structure and ground state.", "A partly filled 5f shell has several states in r²SCAN, and a calculation can end in one that is up to 0.1 eV per atom above the lowest, with another gap and another ranking of the magnetic orders.", "The ground state's moments on neptunium are the spins alone, without the orbital moments that spin–orbit coupling brings. The real moments on neptunium, and their order, may be quite different, or they may vanish.", "r²SCAN puts the filled 5f levels of neptunium too high and the empty ones too low, so the real gap may be much wider than r²SCAN's.", "With spin–orbit coupling a gap in r²SCAN+rVV10 is usually too narrow, so it needn't be nearer the real one than the gap without.", "r²SCAN+rVV10 can choose the wrong magnetic order, or give one to a crystal that really has none."], "caution": "Some of these results are doubtful; see the notes after them.", "structure": {"cell": {"a": 8.295, "c": 20.569}, "sites": [["Na", "3a", 0, 0, 0], ["Na", "9e", 0.5, 0, 0], ["Y", "9d", 0.5, 0, 0.5], ["Np", "3b", 0, 0, 0.5], ["Se", "6c", 0, 0, 0.2443], ["Se", "18h", 0.1636, 0.8364, 0.0884]], "relaxed_in": "r²SCAN+rVV10", "starting_structure": "a calculated one from the Alexandria database"}, "values": {"refractive_index_at_long_wavelengths": 2.37, "electronic_permittivity": 5.6, "refractive_index_at_589_nm": 2.62, "refractive_index_at_589_nm_by_polarisation": {"across c": 2.75, "along c": 2.34}, "birefringence_at_long_wavelengths": 0.202, "birefringence_at_589_nm": 0.418, "abbe_number": null, "onset_of_direct_absorption_at_1_per_μm_eV": 2.03, "onset_above_band_gap_eV": 0.07, "onset_of_direct_absorption_at_10_per_μm_eV": 2.91, "direct_absorption_at_589_nm_per_μm": 1.9, "efficiency_of_an_ideal_solar_cell_0.5_μm_thick_by_direct_absorption_percent": 21.2}, "ground_state": {"method": "r²SCAN+rVV10", "program": "dft", "energy_above_hull_meV_per_atom": 3, "magnetic_order": "antiferromagnetic"}, "notes_on_the_results": {"notes": ["Every transition is moved up by 0.84 eV, which makes the least direct gap 1.96 eV, as in HSE06. That is also its band gap. The calculated cell, of 32 atoms, is nearly 8 copies of a smaller one, whose bands it folds together, so the least direct gap here may be an indirect gap of that smaller cell.", "The transition across r²SCAN+rVV10's least direct gap is weak: its Kane energy 2|p|²/m is 0.25 eV, as a mean over polarisations (0.38 across c and 0.00 along c). That is summed over the 3 transitions within about 0.03 eV of the lowest. The first transition at that point whose mean Kane energy is 1 eV or more lies 2.02 eV higher.", "Some polarisation reaches 1 per μm at 1.98 eV, and at 2.82 eV all of them do, a spread of 0.84 eV. By axis, it is first reached at 2.00 eV across c and 2.82 eV along c.", "Up to 9 eV, the mean ε₂, smoothed by 0.1 eV, has peaks of 1.6 at 2.9 eV, 7.9 at 4.6 eV and 8.4 at 7.6 eV.", "Light of 589 nm lies above the direct gap, so the index there is the real part of a complex one, which we haven't tested and which can change fast with the wavelength. The mean index rises by 0.0635 from 656 to 486 nm, for an Abbe number of 25.5, which doesn't count, since the crystal absorbs at or near those wavelengths.", "Sunlight (AM1.5G) offers 15.6 mA/cm² above the band gap of 1.96 eV, of which a film 500 nm thick on a mirror, with no reflection at its front, absorbs 13.9. With only the radiative loss of a perfect absorber with that gap, a film's efficiency would be 21.2%.", "The order of its spins splits polarisations that the given structure makes alike, so the spread of the onsets is unsure, and the birefringence may owe something to that order.", "The remaining notes are on the crystal's structure and ground state.", "The spins lie 8.3 Å or more apart and hardly couple, so they would be paramagnetic at all but the lowest temperatures.", "The ground state's band edges weren't searched for again with spin–orbit coupling, so its gap with that may be too wide."]}, "run_times": {"this_property": ["HSE06 single point with band energies, 2 runs (32 atoms, 8 k-points, bands at 5 k-points, spin-polarised): 15 to 31 min each on 32 vCPUs (Intel Xeon).", "PBEsol+U single point, 2 runs (32 atoms, 4 k-points, spin-polarised): 70 s to 2.1 min each on 4 vCPUs (Intel Xeon).", "PBEsol+U search for the lowest filling of the orbitals (32 atoms, 4 k-points, spin-polarised, light settings): 2.1 min on 4 vCPUs (Intel Xeon).", "r²SCAN+rVV10 single point with independent-particle optics, 2 runs (32 atoms, 64 k-points, spin-polarised): 20 min (1 k-point for the optics, 102 empty bands) and 2.4 h (202 empty bands, k·p interpolation between the k-points) on 32 vCPUs (Intel Xeon).", "Together these used 111 vCPU-hours."]}}